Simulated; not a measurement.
{"material": "amorphous Ga₂O₃", "nominal_atomic_percent": {"Ga": 40.0, "O": 60.0}, "how_its_cells_were_made": "The learned potential PET-MAD-S 1.6 cooled 6 melts of about 100 atoms (starting temperature 2700 to 3000 K) at 60 to 67 K/ps, with its pressure corrected to DFT's, to 45% of their starting temperature, and then to 300 K in a few ps. VASP, in r²SCAN+rVV10 without spin, then relaxed each glass's atoms and volume at 0 K. Springs kept the hot anions from pairing. So fast a quench leaves more disorder than a real glass has, and the composition may really crystallise or unmix.", "cell": "Number 6 of 6. One cell's values scatter about the glass's.", "atoms_in_the_cell": {"Ga": 40, "O": 60}, "structure": {"method": "A learned potential's quench, last relaxed in r²SCAN+rVV10 by our DFT code.", "cubic_cell_side_angstrom": 10.686, "positions_angstrom": {"Ga": [[9.69, 1.72, 5.96], [0.95, 5.15, 4.44], [9.38, 8.9, 6.21], [5.63, 3.92, 10.18], [0.25, 8.41, 3.34], [6.6, 10.59, 9.92], [2.85, 4.32, 6.18], [1.5, 0.33, 4.76], [1.55, 0.19, 9.26], [4.51, 1.15, 3.93], [7.2, 0.13, 6.8], [8.94, 8.7, 0.61], [6.04, 9.67, 1.87], [2.65, 9.11, 0.89], [6.76, 8.33, 8.53], [4.84, 6.4, 1.79], [4.04, 3.88, 3.24], [7.91, 7.91, 3.3], [0.3, 5.89, 7.05], [7.8, 2.01, 1.11], [3.4, 2.51, 8.68], [5.56, 6.27, 5.0], [2.27, 5.28, 9.57], [4.09, 10.06, 7.52], [2.08, 6.05, 1.72], [10.01, 5.84, 10.13], [2.49, 8.0, 5.65], [7.35, 4.83, 1.83], [9.89, 5.77, 2.3], [5.35, 9.09, 4.8], [0.65, 8.19, 8.76], [0.36, 0.43, 1.43], [8.46, 4.59, 4.88], [0.27, 3.23, 8.29], [10.14, 2.54, 3.1], [7.63, 2.77, 8.37], [9.61, 0.28, 9.15], [5.11, 5.61, 7.98], [3.71, 1.27, 0.84], [5.68, 3.32, 6.18]], "O": [[1.23, 9.12, 4.78], [3.96, 3.06, 7.05], [9.59, 7.59, 2.02], [8.96, 5.16, 0.81], [9.25, 2.75, 7.45], [6.24, 4.15, 8.36], [7.37, 8.86, 10.2], [7.35, 2.94, 10.22], [9.06, 2.81, 4.58], [9.39, 8.36, 4.43], [6.71, 7.77, 4.77], [1.11, 9.4, 1.98], [7.92, 9.41, 2.15], [1.95, 3.49, 9.26], [1.93, 0.83, 0.42], [7.86, 0.7, 8.77], [4.12, 7.74, 4.77], [0.75, 1.37, 6.03], [1.15, 4.1, 6.84], [5.65, 10.41, 3.54], [9.89, 7.65, 9.96], [9.82, 10.29, 0.19], [0.1, 4.25, 2.94], [2.52, 4.09, 4.37], [6.54, 0.64, 0.87], [10.02, 5.4, 5.41], [10.07, 4.91, 8.6], [6.7, 1.96, 6.92], [6.83, 4.77, 5.65], [4.43, 5.37, 6.27], [10.39, 7.67, 7.13], [6.01, 5.31, 0.68], [1.04, 5.59, 0.29], [5.43, 9.77, 8.81], [0.19, 1.61, 9.22], [4.22, 10.14, 1.07], [4.11, 5.19, 9.46], [1.8, 6.28, 5.74], [0.62, 1.09, 3.23], [5.26, 5.4, 3.38], [5.04, 2.81, 4.54], [0.96, 6.59, 3.1], [4.49, 2.39, 10.2], [5.95, 7.1, 7.62], [1.55, 6.53, 8.47], [3.25, 7.41, 1.32], [5.49, 10.23, 6.26], [1.93, 9.11, 9.88], [3.08, 0.72, 8.38], [3.29, 0.24, 4.87], [7.23, 3.14, 2.39], [3.91, 2.11, 2.43], [3.44, 4.86, 1.73], [5.99, 7.8, 2.1], [7.89, 9.1, 7.33], [0.14, 9.95, 8.22], [8.81, 0.11, 5.84], [9.6, 1.83, 1.49], [2.85, 8.82, 7.22], [8.21, 5.73, 3.29]]}}, "density": {"method": "The volume that VASP's r²SCAN+rVV10 gave after the learned potential's quench.", "known_error": "It was 4% from the measured density (root mean square) in 45 oxide glasses and dense films.", "g_per_cm3": 5.1}, "thermal_conductivity": {"method": "Calculated by the harmonic theory of Allen and Feldman, in r²SCAN+rVV10 without spin, by our plane-wave PAW DFT code. That relaxed the cell's atoms again at its volume, to 0.003 eV/Å, and found its force constants by perturbation theory, at 500 eV and Γ. They were interpolated to 4×4×4 wavevectors, with the long-ranged forces of the Born charges. A mode's diffusivity sums its couplings to the others by the heat flux, and we gave that sum's delta function a Gaussian's standard deviation of 1.1 meV, which is four spacings of the lower half of the modes. The modes have Bose–Einstein statistics, and the structure is frozen at every temperature. Anharmonicity, the long free paths of sound waves, any electrons' heat and a film's interfaces are left out.", "known_error": "It usually reads low, and it failed its check on films. For about 55 bulk oxide glasses at room temperature, it gave a median 0.8 of the measured value, and 0.65 to 1.1 for eight in ten. About a quarter of those were measured as diffusivities, which we multiplied by our own heat capacities. For 19 oxide and nitride films the median was 0.8 too, but that range was 0.5 to 1.6, and it predicted the changes between one laboratory's films no better than assuming none. In–Zn and In–Ga–Zn oxides read 0.45 to 0.75, and no oxide of Hf or Zr could be checked. Other temperatures are nearly unchecked, and the cold values can be much lower still, as Si₃N₄'s was at 100 K.", "at_300_k_w_per_m_k": 0.871, "along_x_y_and_z_at_300_k_w_per_m_k": [0.86, 0.923, 0.829], "by_temperature_w_per_m_k": {"100 K": 0.475, "150 K": 0.638, "200 K": 0.745, "250 K": 0.819, "300 K": 0.871, "400 K": 0.935, "500 K": 0.971, "600 K": 0.992}}, "dielectric_response": {"method": "Perturbation theory in r²SCAN+rVV10 by our DFT code, on a shifted 2×2×2 mesh, with the ions' part from the harmonic modes at Γ. One soft mode can dominate that part in a cell.", "known_error": "These weren't themselves checked against measurements. In 356 oxide cells both constants were a median 2% above those of a method in VASP, whose static constant erred by about 25% against measured oxides. That one was 1.6 to 1.8 times too high for five of nine films with much La or Zr, and only 0.4 to 0.6 of the four highest measured constants, those of Nb₂O₅, SrTa₂O₆, LaLuO₃ and a bismuth borate.", "electronic_dielectric_constant": 3.51, "static_dielectric_constant": 10.4, "mean_born_charges_e": {"Ga": 2.93, "O": -1.96}}, "run_times": ["r²SCAN+rVV10 relaxation, perturbation theory with a field and Allen–Feldman sums in our DFT code (100 atoms): 575 s on 16 vCPUs (AMD EPYC)."]}